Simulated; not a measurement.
{"formula": "BaSr2TiO5", "space_group": "Immm", "property": "orbital make-up of the electronic states", "method": {"name": "r²SCAN, with Löwdin's projections of the states", "program": "our DFT code", "known_error": "In our tests on 61 crystals, our DFT code and VASP agreed within 0.05 eV on a centre and 1 point on a share nine times in ten, but another choice of orbitals often changes a share by 10 to 60% of itself, and typically moves a centre by 0.1 eV, or by 0.3 for an early metal's d and 0.7 for a metal's p."}, "notes": ["Our DFT code projects the states on free atoms' orbitals, made orthogonal by Löwdin's method, and our own script averages over energy, so counts and shares are approximate.", "A shell's centre is the mean energy of the middle 80% of its filled states, over all its element's atoms, and its marks are the means around their 10% and 90% points. Its count includes its share of the bonds, so a formally empty shell has one too.", "What a shell has below the lowest energy that is counted, as in the 2s bands of N, O and F, is left out, so its count can be short.", "Energies are from the valence-band top, and states are counted down to −12 eV, or −17 for Ba 5p. A shell may have gaps between its marks, so its centre is a mean and needn't be a level. Weight in a distant band can pull a mark far out, and the centre too.", "The shares of the highest filled and the lowest empty state are means over any states that are degenerate with them. Those within 0.3 eV can differ, since a flatter band nearby can outweigh that state.", "The rest of the states lies in shells that aren't named, such as most elements' outer s, or in no orbital, as between the atoms. Most metals' empty p shells aren't projected on, so their neighbours' counts and shares take in part of that weight.", "The empty d shells of Ba and Sr are projected on for the shares, and not for the counts.", "The d shells of Ba and Sr are wide enough to take in part of the neighbours' states, so their weight in the filled states can be too high.", "These states are calculated without spin–orbit coupling, which would split Ba 5p.", "The remaining notes are on the crystal's structure and ground state.", "In a wide-gap oxide of Ti, V, Nb, Ta, Mo or W, the gap in r²SCAN is typically 0 to 15% below the measured edge of absorption, by our tests."], "values": {"filled_shells": {"Ba 5p": {"electrons_per_atom": 5.9, "centre_eV": -10.99, "lower_mark_eV": -11.2, "upper_mark_eV": -10.5}, "Ti 3d": {"electrons_per_atom": 2.0, "centre_eV": -2.66, "lower_mark_eV": -3.8, "upper_mark_eV": -1.8}, "O 2p": {"electrons_per_atom": 5.2, "centre_eV": -1.55, "lower_mark_eV": -3.1, "upper_mark_eV": -0.4}}, "shares_within_0.3_eV_of_the_valence_band_top_percent": {"O 2p": 94, "Sr 4d": 2, "Ba 5d": 2, "the rest": 2}, "shares_within_0.3_eV_of_the_conduction_band_bottom_percent": {"Ti 3d": 72, "Sr 4d": 11, "O 2p": 10, "Ba 5d": 6, "the rest": 2}, "shares_of_the_highest_filled_state_percent": {"O 2p": 95, "Sr 4d": 2, "the rest": 3}, "shares_of_the_lowest_empty_state_percent": {"Ti 3d": 77, "O 2p": 12, "Sr 4d": 5, "Ba 5d": 4, "the rest": 1}}, "structure": {"cell": {"a": 3.878, "b": 5.987, "c": 11.74}, "sites": [["Ba", "2a", 0, 0, 0], ["Sr", "4j", 0.5, 0, 0.2863], ["Ti", "2c", 0.5, 0.5, 0], ["O", "2d", 0.5, 0, 0.5], ["O", "8l", 0, 0.2309, 0.376]], "relaxed_in": "r²SCAN", "starting_structure": "a calculated one from the Alexandria database"}, "ground_state": {"method": "r²SCAN", "program": "our DFT code", "energy_above_hull_meV_per_atom": 29, "magnetic_order": "none"}, "notes_on_the_results": {"notes": ["The highest energy at which Ba 5p holds most of the states is −10.58 eV, and the next band begins 6.05 eV above that."]}, "run_times": {"this_property": ["Our DFT code, r²SCAN single point with density of states, 2 runs (9 atoms, 7×7×7 k-mesh, 15×15×15 k-mesh for the density of states): 20 to 25 s each on 16 vCPUs (AMD EPYC).", "Of these, the runs added for the analysis of the shells (methods run: r²SCAN) used 6.7 vCPU-minutes.", "Of these, the runs added for the analysis of the band edges (methods run: r²SCAN) used 5.3 vCPU-minutes.", "A calculation may also rest on runs that weren't added for it."]}}